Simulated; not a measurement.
{"formula": "Sr2NbO4", "space_group": "I4/mmm", "property": "magnetic ground state among collinear orders", "method": {"name": "r²SCAN", "program": "dft", "known_error": "On oxides and halides that come out as metals without a U in our tests, it told rightly whether a magnet has a net moment or is an antiferromagnet in 25 of 44, and gave moments to 32 of 38 that have no magnetic order. Its competing phases and elements may have used one too. Put on one zero, their energies agreed within 0.13 meV per atom in nine of ten, but about one magnetic run in fifty ended in another state."}, "notes": ["The moments are spins alone, and a site's is that within a sphere whose radius is about 0.4 of its atom's shortest bond.", "A label such as O2 counts that element's sites, in the structure's order.", "Without a U, r²SCAN can turn an insulating oxide or halide with moments into a metal.", "r²SCAN can give a metal moments that are too large, or that the real one lacks, and can choose the wrong order."], "caution": "Some of these results are doubtful; see the notes after them.", "values": {"magnetic_order": "antiferromagnetic", "kind_of_order_is_decided_in_this_method": true, "net_moment_μB_per_formula_unit": 0.0, "site_moments_μB": {"Nb": [0.29, -0.29], "O2": [0.03, -0.03]}, "list_of_orders": [{"order": "the ground state's order (spins opposed in none of the Nb–Nb pairs at 4.00 Å and all at 6.99 Å)", "energy_meV_per_magnetic_atom": -10.0}, {"order": "parallel spins", "energy_meV_per_magnetic_atom": 0}, {"order": "spins opposed in half of the Nb–Nb pairs at 4.00 Å and half at 6.99 Å", "energy_meV_per_magnetic_atom": 17.0}, {"order": "no moments", "energy_meV_per_magnetic_atom": 51}]}, "structure": {"cell": {"a": 4.006, "c": 12.738}, "sites": [["Sr", "4e", 0, 0, 0.3532], ["Nb", "2a", 0, 0, 0], ["O", "4c", 0, 0.5, 0], ["O", "4e", 0, 0, 0.1635]], "relaxed_in": "r²SCAN", "starting_structure": "a calculated one from the Alexandria database"}, "ground_state": {"method": "r²SCAN", "program": "dft", "energy_above_hull_meV_per_atom": 28}, "notes_on_the_results": {"notes": ["By their coarse meshes of k-points, the list's energies can be several meV off.", "Spins are parallel out to 5.67 Å, and opposed in all of the Nb–Nb pairs at 6.97 Å and in none at 8.01 Å. The spins form alternating (001) layers, 6.4 Å apart. The pairs that O bridges at over 140° are Nb–O–Nb at 4.01 Å (180°), all parallel.", "This is the lowest state found from five collinear starts. The list's distances and energies, per Nb, are from rougher runs with fewer k-points, on the structure relaxed from parallel spins. With the two compared states relaxed and with the full k-points, this state lies 6.1 meV per Nb below parallel spins."]}}